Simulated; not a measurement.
{"formula": "Ca2Ni4GeSi3", "space_group": "P-4m2", "property": "electric field gradients and quadrupole couplings", "method": {"name": "r²SCAN", "program": "our DFT code", "known_error": "In our tests on 74 crystals, 83 quadrupole couplings of various elements lay typically 10% from the measured ones, and within 25% four times in five, though small ones can be far off."}, "notes": ["The gradients are for atoms at rest. Vzz is the tensor's principal value of largest size. A coupling is the size of eQVzz/h, for the isotope's tabulated quadrupole moment Q (Stone, IAEA, INDC(NDS)-0833, 2021). A site's number counts its element's sites in the structure's order."], "caution": "Some of these results are doubtful; see the notes after them.", "structure": {"cell": {"a": 3.989, "c": 9.566}, "sites": [["Ca", "2g", 0, 0.5, 0.2485], ["Ni", "1a", 0, 0, 0], ["Ni", "1b", 0.5, 0.5, 0], ["Ni", "2g", 0, 0.5, 0.6322], ["Ge", "1c", 0.5, 0.5, 0.5], ["Si", "1d", 0, 0, 0.5], ["Si", "2g", 0, 0.5, 0.8778]], "relaxed_in": "r²SCAN", "starting_structure": "a calculated one from the Alexandria database"}, "values": {"sites": {"Ca": {"Vzz_1e21_V_per_m2": 1.07, "asymmetry": 0.2, "Vzz_axis": "along c", "isotope": "43Ca", "quadrupole_coupling_size_MHz": 1.06, "highest_NQR_line_MHz": 0.226}, "Ni1": {"Vzz_1e21_V_per_m2": 0.27, "asymmetry": 0.0, "isotope": "61Ni", "quadrupole_coupling_size_MHz": 1.06, "highest_NQR_line_MHz": 0.528}, "Ni2": {"Vzz_1e21_V_per_m2": 0.33, "asymmetry": 0.0, "isotope": "61Ni", "quadrupole_coupling_size_MHz": 1.29, "highest_NQR_line_MHz": 0.645}, "Ni3": {"Vzz_1e21_V_per_m2": -1.92, "asymmetry": 0.18, "isotope": "61Ni", "quadrupole_coupling_size_MHz": 7.52, "highest_NQR_line_MHz": 3.78}, "Ge": {"Vzz_1e21_V_per_m2": -9.57, "asymmetry": 0.0, "isotope": "73Ge", "quadrupole_coupling_size_MHz": 45.4, "highest_NQR_line_MHz": 7.56}, "Si1": {"Vzz_1e21_V_per_m2": -3.8, "asymmetry": 0.0}, "Si2": {"Vzz_1e21_V_per_m2": -0.17, "asymmetry": 0.03}}}, "ground_state": {"method": "r²SCAN", "program": "our DFT code", "energy_above_hull_meV_per_atom": 39, "magnetic_order": "none"}, "notes_on_the_results": {"notes": ["The gradient at Ni1, Ni2 and Ni3 is less sure than the known error says. In our repeats of gradients over 0.3 × 10²¹ V/m² that passed our other checks, our DFT code's and VASP's sizes differed by over a quarter at 17 of 48 sites of Ni and 12 of 44 of Ir, against 4% of all others.", "At Ni1, Ni2, Ni3, Ge, Si1 and Si2, a coarser mesh of k-points may change the gradient by up to a quarter, or by 0.04 × 10²¹ V/m² where it is small."]}, "run_times": {"this_property": ["Our DFT code, r²SCAN single point with electric field gradients (10 atoms, 2,700 k-points): 32 s on 16 vCPUs (AMD EPYC).", "Our DFT code, r²SCAN single point with electric field gradients (10 atoms, 1,210 k-points): 57 s on 4 vCPUs (AMD EPYC).", "Together these used 12 vCPU-minutes."]}}